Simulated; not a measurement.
{"formula": "SrNi2In", "space_group": "R3m", "property": "magnetic ground state among collinear orders", "method": {"name": "r²SCAN", "program": "dft", "known_error": "On metals of V to Ni other than oxides and halides in our tests, it told rightly whether a magnet has a net moment or is an antiferromagnet in 82 of 96, made strong magnets' net moments 14% too large on average, and gave moments to 13 of 22 that have no magnetic order. Its competing phases and elements may have used any of our builds. Put on one zero, their energies agreed within 0.13 meV per atom in nine of ten, but about one magnetic run in fifty ended in another state."}, "notes": ["The moments are spins alone, and a site's is that within a sphere whose radius is about 0.4 of its atom's shortest bond.", "A label such as Ni1 counts that element's sites, in the structure's order.", "Moments that are too large can reverse the polarisation's sign, as they do in iron.", "In our tests r²SCAN made most magnetic metals' net moments too large, a few by over half. A weak moment can be several times too large, and even a large one may not be real."], "caution": "Some of these results are doubtful; see the notes after them.", "values": {"magnetic_order": "ferromagnetic", "kind_of_order_is_decided_in_this_method": false, "net_moment_μB_per_formula_unit": 0.67, "magnetisation_T": 0.09, "site_moments_μB": {"Ni1": 0.4, "Ni2": 0.4}, "spin_polarisation_at_fermi_level_percent": -18, "list_of_orders": [{"order": "parallel spins", "energy_meV_per_magnetic_atom": 0}, {"order": "spins opposed in all of the Ni1–Ni2 pairs at 5.95 Å", "energy_meV_per_magnetic_atom": 0.1}, {"order": "no moments", "energy_meV_per_magnetic_atom": 13.5}]}, "structure": {"cell": {"a": 4.106, "c": 17.9}, "sites": [["Sr", "3a", 0, 0, 0], ["Ni", "3a", 0, 0, 0.213], ["Ni", "3a", 0, 0, 0.5452], ["In", "3a", 0, 0, 0.8103]], "relaxed_in": "r²SCAN", "starting_structure": "a calculated one from the Alexandria database"}, "ground_state": {"method": "r²SCAN", "program": "dft", "energy_above_hull_meV_per_atom": 133}, "notes_on_the_results": {"notes": ["By their coarse meshes of k-points, the list's energies can be several meV off.", "The polarisation is averaged over about 0.1 eV, and is negative since it favours the minority spin.", "Another structure of this formula, one from OQMD in space group Pmma, lies 54 meV per atom below the crystal.", "The magnetic order is undecided, since the lowest states are too close to rank with confidence. One of them has opposed spins and no net moment, and the values are for another. DFT often gives a metal weak moments that the real one lacks, so this one's may not be real.", "No state is clearly lower than this one, of those found from ten collinear starts. The list's distances and energies, per Ni, are from rougher runs with fewer k-points, on the structure relaxed from parallel spins. With the full k-points, and relaxed only where that promised a gain, the best other state lies 0.3 meV per Ni lower. That is so slight that parallel spins are shown by convention."]}}